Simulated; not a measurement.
{"material": "amorphous SiO₂/largely crystalline HfO₂ with an oxide layer of 75% Sn and 25% Ce", "family": "dipole layers between amorphous silica and largely crystalline hafnia", "design": {"dopant": "Sn", "codopant": "Ce", "share": 25}, "added_cations_1e14_per_cm2": {"Ce": 1.81, "Sn": 5.44}, "method": "Learned potentials made this structure. NEP89 quenched the two films, and PET-MAD relaxed them, and then, with every mass set to 25 u, melted the middle of the stack at 5000 K, held it at 3200 K for 4.5 ps, cooled it to 1400 K in 9 ps and then to 100 K, and relaxed it. r²SCAN at 500 eV (PAW, Γ point, dipole correction) then relaxed it for up to 12 steps, towards 0.12 eV/Å. Atoms tagged 0 stayed where the potentials put them, and those tagged 2 moved as one body. The undoped stacks' and crystalline oxides' values were calculated beforehand in the DFT code, with the same PAW files. A threshold shift is the vacuum step of a blank, which is the same stack with a layer of HfO₂, less this stack's.", "check_against_measurements": "This method missed its check: for six elements, differences between mean shifts were 0.32 V off, where 0.25 was allowed and predicting no change gives 0.44. That supports a large change's direction, and not its size. The other quantities are unchecked. No measured shift was compared for Ce. No measured shift was compared for Sn.", "limits": "There is no silicon channel, gate metal or fixed charge, and the layer was put at the interface by hand. The potentials have no explicit long-range electrostatics. PET-MAD's energies favour large dipoles more than r²SCAN's do, so it probably exaggerates differences between layers. The slab's free faces can set its gap. The melt's height is fixed by an assumed volume for each oxide, which the added thickness mostly repeats.", "note": "This is one small glass. Its step scatters from glass to glass by 0.6 to 1.2 V, depending on the layer, so only the mean of many is a prediction. A state's shares are as the DFT code divides it among the atoms, and another division would give other shares.", "zero_of_the_shifts": "The blank only adds HfO₂ to HfO₂, which should shift nothing, yet its vacuum step lies 0.26 ± 0.05 V from that of the stack with no layer, for an unknown cause. So the zero of these shifts is unsure by about that much, and those from the blank were mostly more negative than the measured ones. This layer's mean shift is negative from the blank and positive from the stack with no layer, so the calculation doesn't show which way it moves a threshold.", "threshold_shift_of_all_cells_V": {"mean": -0.17, "standard_error": 0.061, "cells": 120, "mean_from_the_stack_with_no_layer": 0.108}, "r2SCAN": {"vacuum_step_hafnia_less_silica_eV": -0.175, "slab_gap_eV": 1.54, "highest_filled_state_shares": {"Si": 0.0, "O": 0.93, "Hf": 0.05, "Sn": 0.0, "Ce": 0.02}, "lowest_empty_state_shares": {"Si": 0.0, "O": 0.05, "Hf": 0.0, "Sn": 0.0, "Ce": 0.94}, "threshold_shift_V": -0.221, "largest_force_left_eV_per_angstrom": 1.221, "dopants": {"Ce": {"effective_coordination_number": 4.9, "oxygen_bond_angstrom": 2.236, "share_of_its_oxygens_on_Si": 0.09, "share_of_its_oxygens_on_Hf": 0.73}, "Sn": {"effective_coordination_number": 4.83, "oxygen_bond_angstrom": 2.035, "share_of_its_oxygens_on_Si": 0.54, "share_of_its_oxygens_on_Hf": 0.33}}, "Si_O_Si_bridges": 41, "oxygens_on_one_Si": 14, "O_O_bonds": 0}, "structure_from_the_learned_potentials": {"cell_angstrom": [10.5, 10.5, 30.0], "elements": "Si O O Si Si Si Si O O Si Si O Si O O O O O O Si O O Si O O O O Si O Si O Si O O O O O O Si O O O Si O Si O Si Si O Si O Si Si O O Si O O O O O O O Si O Si O O O O O O O O O O Hf O O O O O O Hf Hf O Hf Hf Hf Hf O Hf O O Hf Hf Hf O O O O O O Hf Hf O O O O O O O Hf O O Hf O O O O O Hf O Hf O O O O O O O Hf O Hf O Hf Hf O O O Hf O Hf Hf O Sn Sn Sn Ce O Sn O O O O O O Ce Sn O O O O O O Sn O O", "tags": "111001111100101010001101100110101000101010111000011100101001101101110101111211211211111112111211211121221121112122111221211122121221121121112211111111111111111111111111", "positions_angstrom": [[7.74, 2.59, 12.13], [3.547, 6.456, 12.328], [4.076, 1.287, 12.374], [3.596, 3.694, 6.543], [5.059, 10.08, 8.363], [5.108, 5.845, 14.656], [2.218, 6.95, 11.561], [5.917, 0.102, 14.008], [8.398, 1.233, 11.546], [2.706, 1.54, 11.552], [6.963, 6.134, 8.13], [6.933, 4.547, 8.421], [9.046, 10.371, 10.991], [4.485, 0.013, 5.152], [3.193, 3.86, 12.604], [4.47, 0.942, 7.667], [1.342, 1.832, 12.417], [0.477, 1.61, 7.81], [4.698, 9.013, 7.215], [1.615, 8.083, 7.002], [1.095, 7.366, 12.686], [10.176, 5.747, 9.26], [4.222, 6.594, 6.496], [10.454, 4.308, 11.474], [7.662, 3.559, 10.814], [10.227, 4.294, 7.152], [6.672, 10.283, 8.529], [5.12, 1.489, 13.582], [4.633, 4.636, 10.612], [5.058, 1.201, 6.15], [0.551, 4.089, 14.164], [3.952, 9.093, 5.751], [2.369, 0.092, 10.909], [4.401, 7.62, 5.215], [2.312, 8.982, 5.793], [0.42, 6.954, 6.929], [4.208, 2.186, 14.761], [8.428, 6.353, 7.428], [4.296, 3.355, 9.637], [5.656, 6.439, 7.238], [2.546, 8.125, 10.521], [4.059, 3.789, 8.091], [3.446, 9.395, 10.956], [3.13, 2.456, 10.281], [7.116, 3.214, 9.322], [4.502, 2.638, 5.699], [7.608, 0.792, 7.63], [0.862, 3.185, 7.627], [8.03, 2.126, 8.502], [7.469, 7.794, 10.728], [9.922, 9.844, 12.33], [0.681, 4.819, 10.119], [9.959, 5.845, 7.668], [2.048, 3.235, 6.527], [9.953, 0.019, 9.66], [10.395, 0.1, 8.064], [6.961, 7.182, 9.333], [1.39, 3.783, 9.054], [3.802, 5.15, 5.894], [4.537, 9.673, 9.797], [4.068, 9.149, 12.409], [8.996, 0.065, 7.201], [1.945, 3.974, 16.297], [4.266, 5.006, 12.156], [0.916, 9.347, 7.803], [9.93, 4.389, 13.019], [5.682, 2.504, 9.576], [8.911, 7.194, 11.155], [6.688, 1.162, 6.314], [1.892, 5.722, 10.609], [2.917, 7.122, 7.411], [5.124, 7.49, 14.681], [6.98, 8.214, 20.817], [1.316, 9.89, 14.719], [6.396, 4.718, 19.724], [7.142, 0.114, 24.848], [0.004, 3.275, 16.244], [3.362, 5.74, 17.817], [9.072, 5.891, 23.207], [3.995, 5.255, 20.15], [3.824, 10.325, 20.749], [10.336, 3.85, 22.466], [1.157, 5.803, 19.362], [10.119, 0.942, 18.696], [8.054, 3.556, 19.118], [6.704, 5.908, 22.047], [2.484, 9.97, 19.351], [5.469, 4.946, 17.806], [0.532, 2.267, 21.479], [5.67, 5.691, 23.717], [9.39, 9.975, 20.202], [5.938, 2.206, 21.91], [3.279, 8.409, 18.324], [3.982, 9.282, 23.675], [7.402, 10.121, 20.064], [0.168, 5.784, 21.825], [8.009, 7.469, 22.501], [4.5, 2.422, 20.556], [8.377, 0.119, 18.07], [5.787, 10.062, 18.914], [7.054, 4.692, 24.691], [7.956, 5.418, 17.866], [0.774, 7.392, 22.971], [5.902, 9.733, 23.657], [2.843, 6.874, 19.515], [1.549, 8.362, 20.288], [7.816, 2.557, 22.758], [6.143, 5.473, 15.877], [9.587, 7.367, 21.001], [10.079, 7.802, 14.905], [2.394, 2.354, 22.592], [5.611, 6.985, 18.449], [3.146, 0.426, 22.42], [6.468, 7.761, 23.827], [10.314, 5.084, 17.07], [9.707, 6.174, 18.684], [4.042, 7.457, 21.275], [6.788, 0.146, 22.04], [5.028, 3.978, 22.694], [1.075, 2.235, 17.72], [3.916, 6.422, 24.219], [3.301, 3.906, 21.533], [1.329, 1.888, 15.069], [2.214, 0.514, 16.365], [8.951, 9.148, 23.118], [10.295, 0.682, 22.562], [3.529, 0.658, 17.969], [9.307, 2.278, 24.797], [3.545, 9.632, 15.818], [2.243, 5.517, 22.185], [4.862, 1.168, 23.244], [2.28, 4.09, 18.266], [4.086, 3.312, 18.01], [8.584, 0.806, 23.678], [9.233, 4.913, 20.176], [0.107, 9.16, 21.738], [8.708, 3.933, 23.892], [9.55, 2.299, 20.086], [1.163, 0.632, 20.33], [7.118, 8.907, 16.244], [2.866, 7.549, 22.975], [1.861, 9.481, 22.723], [5.301, 1.71, 18.517], [5.742, 6.552, 20.395], [3.657, 5.274, 14.991], [7.73, 0.319, 16.187], [9.514, 7.655, 12.967], [5.831, 8.705, 13.259], [5.033, 9.031, 17.105], [9.259, 1.071, 15.118], [2.682, 3.583, 14.496], [6.356, 2.392, 12.939], [5.907, 0.819, 16.689], [6.208, 7.582, 11.686], [9.147, 5.714, 13.485], [9.101, 2.572, 17.551], [9.244, 7.744, 17.543], [8.255, 6.968, 15.964], [1.703, 7.818, 14.929], [7.759, 8.238, 13.838], [1.806, 3.383, 20.205], [6.519, 3.147, 17.765], [7.791, 9.404, 10.739], [8.858, 3.155, 13.165], [6.922, 1.778, 19.999], [0.26, 0.697, 13.699], [5.521, 5.178, 13.2], [1.029, 10.165, 17.725]]}, "structure_after_r2SCAN": {"cell_angstrom": [10.5, 10.5, 30.0], "elements": "Si O O Si Si Si Si O O Si Si O Si O O O O O O Si O O Si O O O O Si O Si O Si O O O O O O Si O O O Si O Si O Si Si O Si O Si Si O O Si O O O O O O O Si O Si O O O O O O O O O O Hf O O O O O O Hf Hf O Hf Hf Hf Hf O Hf O O Hf Hf Hf O O O O O O Hf Hf O O O O O O O Hf O O Hf O O O O O Hf O Hf O O O O O O O Hf O Hf O Hf Hf O O O Hf O Hf Hf O Sn Sn Sn Ce O Sn O O O O O O Ce Sn O O O O O O Sn O O", "tags": "111001111100101010001101100110101000101010111000011100101001101101110101111211211211111112111211211121221121112122111221211122121221121121112211111111111111111111111111", "positions_angstrom": [[7.868, 2.589, 12.086], [3.802, 6.513, 12.043], [4.156, 1.345, 12.309], [3.596, 3.694, 6.543], [5.059, 10.08, 8.363], [5.014, 6.03, 14.666], [2.415, 6.957, 11.39], [5.952, 0.084, 13.932], [8.57, 1.209, 11.613], [2.781, 1.53, 11.483], [6.963, 6.134, 8.13], [6.933, 4.547, 8.421], [9.136, 10.329, 11.005], [4.485, 0.013, 5.152], [3.18, 3.991, 12.54], [4.47, 0.942, 7.667], [1.427, 1.924, 12.313], [0.477, 1.61, 7.81], [4.698, 9.013, 7.215], [1.615, 8.083, 7.002], [1.45, 7.38, 12.654], [10.169, 5.735, 9.264], [4.222, 6.594, 6.496], [10.563, 4.389, 11.524], [7.766, 3.535, 10.766], [10.227, 4.294, 7.152], [6.672, 10.283, 8.529], [5.254, 1.493, 13.487], [4.759, 4.54, 10.607], [5.058, 1.201, 6.15], [0.624, 3.977, 14.206], [3.952, 9.093, 5.751], [2.419, 0.028, 11.017], [4.401, 7.62, 5.215], [2.312, 8.982, 5.793], [0.42, 6.954, 6.929], [4.394, 2.23, 14.677], [8.428, 6.353, 7.428], [4.355, 3.306, 9.597], [5.656, 6.439, 7.238], [2.693, 8.16, 10.401], [4.059, 3.789, 8.091], [3.563, 9.388, 10.988], [3.164, 2.419, 10.202], [7.14, 3.213, 9.303], [4.502, 2.638, 5.699], [7.608, 0.792, 7.63], [0.862, 3.185, 7.627], [8.03, 2.126, 8.502], [7.657, 7.718, 10.765], [10.124, 9.787, 12.252], [0.71, 4.836, 10.106], [9.959, 5.845, 7.668], [2.048, 3.235, 6.527], [9.981, 0.005, 9.652], [10.395, 0.1, 8.064], [7.065, 7.138, 9.382], [1.39, 3.783, 9.054], [3.802, 5.15, 5.894], [4.618, 9.762, 9.841], [4.23, 9.077, 12.417], [8.996, 0.065, 7.201], [2.296, 3.97, 16.144], [4.364, 5.022, 12.094], [0.916, 9.347, 7.803], [10.018, 4.407, 13.061], [5.731, 2.458, 9.554], [9.136, 7.21, 11.19], [6.688, 1.162, 6.314], [1.952, 5.742, 10.496], [2.917, 7.122, 7.411], [5.543, 7.574, 14.692], [7.613, 8.172, 20.651], [1.783, 9.839, 14.301], [6.994, 4.776, 19.45], [7.795, 0.083, 24.72], [0.359, 3.012, 16.169], [3.545, 5.642, 17.859], [9.725, 5.859, 23.079], [4.681, 5.216, 19.973], [4.352, 10.4, 20.529], [10.989, 3.819, 22.338], [1.561, 5.736, 19.626], [10.639, 0.744, 18.66], [8.514, 3.472, 18.885], [7.288, 5.921, 21.873], [3.012, 9.865, 19.192], [5.601, 4.794, 17.856], [1.11, 2.232, 21.319], [6.323, 5.66, 23.589], [9.936, 9.957, 20.206], [6.606, 2.173, 21.791], [3.948, 8.248, 18.425], [4.636, 9.251, 23.547], [7.942, 10.064, 19.935], [0.838, 5.763, 21.76], [8.662, 7.438, 22.373], [5.145, 2.429, 20.446], [8.922, -0.147, 18.061], [6.282, 10.004, 18.794], [7.707, 4.661, 24.563], [8.659, 5.22, 17.404], [1.427, 7.36, 22.843], [6.555, 9.702, 23.529], [3.32, 6.758, 19.58], [2.107, 8.334, 20.204], [8.469, 2.526, 22.63], [5.762, 5.336, 15.905], [10.198, 7.286, 20.864], [10.659, 7.722, 14.881], [3.047, 2.322, 22.464], [6.254, 6.936, 18.158], [3.799, 0.394, 22.292], [7.121, 7.73, 23.699], [10.943, 4.434, 17.648], [10.22, 6.046, 18.772], [4.667, 7.415, 21.147], [7.441, 0.115, 21.912], [5.681, 3.946, 22.566], [1.515, 1.954, 17.494], [4.569, 6.391, 24.091], [3.958, 3.842, 21.439], [1.665, 1.752, 14.959], [2.545, 0.245, 16.177], [9.604, 9.117, 22.991], [10.948, 0.651, 22.434], [4.02, 0.374, 17.597], [9.96, 2.246, 24.669], [3.427, 8.863, 15.806], [2.896, 5.485, 22.057], [5.516, 1.137, 23.116], [2.473, 3.978, 18.204], [4.328, 3.121, 17.959], [9.237, 0.775, 23.55], [9.442, 4.86, 20.088], [0.738, 9.142, 21.664], [9.362, 3.902, 23.764], [10.185, 2.329, 19.839], [1.708, 0.584, 20.136], [7.608, 8.965, 16.25], [3.519, 7.518, 22.847], [2.514, 9.449, 22.595], [5.673, 1.626, 18.403], [6.382, 6.567, 20.2], [3.332, 6.051, 14.711], [8.241, 0.456, 16.282], [9.78, 7.68, 13.011], [6.133, 8.753, 13.179], [5.542, 8.9, 17.049], [9.65, 1.049, 14.974], [2.809, 3.518, 14.367], [6.462, 2.381, 12.834], [6.354, 0.804, 16.577], [6.455, 7.43, 11.785], [9.347, 5.777, 13.595], [9.349, 2.192, 17.283], [9.725, 7.582, 17.604], [8.542, 6.962, 16.084], [2.135, 7.787, 14.647], [8.087, 8.407, 13.801], [2.421, 3.309, 20.124], [6.815, 3.12, 17.674], [7.859, 9.362, 10.811], [8.887, 3.245, 13.149], [7.504, 1.732, 19.814], [0.511, 0.649, 13.532], [5.404, 5.136, 13.34], [1.468, 9.939, 17.62]]}, "run_times": ["melt and quench of 2 cells with the learned potential PET-MAD, 64 runs (168 atoms): 2,030 to 7,468 s each on 4 vCPUs (AMD EPYC, Intel Xeon).", "r²SCAN relaxation, 128 runs (168 atoms): 374 to 7,427 s each on 16 vCPUs (AMD EPYC, Intel Xeon).", "HSE06 single point, 3 runs (168 atoms): 549 to 1,929 s each on 16 vCPUs (AMD EPYC, Intel Xeon)."]}